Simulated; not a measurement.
{"formula": "LaMgNi2Zn2", "space_group": "P-3m1", "property": "optical response and colour of a metal", "method": {"name": "r²SCAN", "program": "dft", "known_error": "In our tests on 21 metals, its reflectance near 633 nm missed the measured one by 4 percentage points in the median, but by 19 to 28 in copper, TiN and AuAl₂, and in an earlier test by 38 in VN."}, "notes": ["The spectrum is that of independent particles, without local fields or spin–orbit coupling. The free electrons' damping isn't calculated, but taken as 0.1 eV. The transitions between bands are smeared by 0.1 eV, and their lifetimes, which would smooth peaks and dips, are left out.", "A reflectance is a flat surface's at normal incidence, and the colour is that of its mirror reflection in daylight. They and ε are means over polarisations. The film is free-standing and has that mean ε, and the sunlight is AM1.5G. The sphere is far smaller than the wavelength, and a value for a range is a mean over photon energy.", "r²SCAN misplaces the f levels of La, so the transitions from or to them are unreliable.", "The lowest plasmon is taken as the first energy at which ε₁ rises through zero with an ε₂ under 2, or under 5 if that zero is sharp. The strongest peak of energy loss can lie far higher. Over 8 eV ε₁ often grazes zero, so the plasmon can be many eV wide, and another zero could have counted. Its energy hasn't been tested against measurement."], "structure": {"cell": {"a": 4.248, "c": 6.769}, "sites": [["La", "1a", 0, 0, 0], ["Mg", "1b", 0, 0, 0.5], ["Ni", "2d", "1/3", "2/3", 0.3093], ["Zn", "2d", "1/3", "2/3", 0.6834]], "relaxed_in": "r²SCAN", "starting_structure": "a calculated one from the Alexandria database"}, "values": {"unscreened_plasma_energy_of_free_electrons_eV": 4.2, "least_unscreened_plasma_energy_over_polarisations_eV": 3.16, "polarisation_of_plasmon_and_onset": "across c", "lowest_plasmon_eV": 12.48, "interband_onset_eV": null, "reflectance_percent": {"450 nm": 54, "550 nm": 62, "633 nm": 65, "650 nm": 65}, "permittivity_at_633_nm": {"ε1": -10, "ε2": 18}, "interband_ε2": {"0.5 eV": 68, "0.75 eV": 56, "1 eV": 43, "1.25 eV": 34, "1.5 eV": 28, "2 eV": 17, "3 eV": 11, "5 eV": 5.6}, "plasmonic_quality_−ε1/ε2_at_633_nm": 0.56, "colour_CIELAB": {"L*": 83, "a*": 1, "b*": 7, "C*": 7}, "sunlight_absorbed_by_an_opaque_piece_percent": 35, "daylight_through_a_10_nm_film_percent": 29, "width_of_hyperbolic_range_eV": 0.0, "absorption_of_a_small_sphere_in_water_um2_per_um3": {"400 to 700 nm": 20, "700 to 1350 nm": 4.5}, "mean_interband_ε2_from_800_to_2500_nm": 44}, "ground_state": {"method": "r²SCAN", "program": "dft", "energy_above_hull_meV_per_atom": 48, "magnetic_order": "none"}, "notes_on_the_results": {"notes": ["The free electrons' plasma energy is 4.20 eV (4.6 across c and 3.2 along c). The plasmon is given for light polarised across c, where the crystal conducts best. With the transitions between bands, the lowest plasmon lies at 12.48 eV, where that polarisation's ε₁ rises through zero and ε₂, with the free electrons' part, is 0.74.", "For light polarised across c, the ε₂ of the transitions between bands is already over 1 at 0.3 eV, the lowest energy that is looked at, so no onset is given. A clear window, in which it stays under 1 just above the plasmon, is looked for only where the plasmon lies under 5 eV.", "At 633 nm, depending on the polarisation, it reflects 63% across c and 68% along c, a contrast of 4 points by the unrounded values.", "The absorption of a small sphere of it in water has no strong, clear peak between 0.5 and 5 eV, but rises to 87 μm² per μm³ by 5 eV. The sphere's plasmon needs ε₁ near −3.5 and a small ε₂.", "From 0.52 eV to 1.15 eV, ε₁ is negative for one polarisation and positive for another. But to count as hyperbolic it has to be larger in size than ε₂ in both, and no such range is 0.05 eV wide. Within that stretch it comes nearest at 0.80 eV, where ε is −35 + 58i across c and 20 + 52i along c."]}, "run_times": {"this_property": ["r²SCAN single point with independent-particle optics (6 atoms, 700 k-points, 96 bands, k·p interpolation between the k-points): 59 s on 4 vCPUs (AMD EPYC)."]}}